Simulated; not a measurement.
{"formula": "Y3Al5O12", "space_group": "Ia-3d", "property": "a dopant's or impurity's charge states, levels and formation energy", "of": {"defect": "Pd on Y's site"}, "series": ["Guests on Y's site in Y3Al5O12 (Ia-3d)", "Pd on Y's site in different crystals"], "results": {"r²SCAN": {"method": {"name": "r²SCAN supercell at one k-point, searched from several starting structures in PBEsol, corrected for its size, and set against HSE06's band edges, with the energies of the states that are stable or nearly so from a larger supercell of 160 atoms", "program": "VASP 6.6.1 for the supercells and the alignment of the band edges, and our DFT code for the host's permittivities, gap in HSE06 and competing phases, with our own scripts for the search, the relaxations and the size correction", "known_error": "As it's run here, against 33 measured levels of 4d and 5d metals on a site (21 in Si or Ge), this method was 0.18 eV off on average, or 14% of the gap (35% at worst), and mostly too high, where guessing mid-gap is 26% off. Any that it didn't find in the gap (5) count as at its edge. That passed our mark. The tests of the method as it's run here weren't blind: the calculation, and our rules for which values count, were refined after results on those cases had been seen, though nothing was fitted to them. Formation energies were checked only for 8 interstitial 3d metals in Si, and were 0.43 eV (16%) from measured ones on average, and mostly too low.", "formation_energies": "They are VASP's, all lowered by 0.06 eV, which is our DFT code's difference from it on single points at a charge of −1, each with its own elements. That is because VASP's PAW files here are lighter."}, "values": {"host_band_gap_in_HSE06_eV": 6.25, "stable_charges": [1, 0, -1, -2, -3], "further_charges_may_be_stable": true, "transition_levels": [{"charges": "+1/0", "above_valence_band_eV": 1.58, "below_conduction_band_eV": 4.67}, {"charges": "0/-1", "above_valence_band_eV": 2.65, "below_conduction_band_eV": 3.6}, {"charges": "-1/-2", "above_valence_band_eV": 4.22, "below_conduction_band_eV": 2.04}, {"charges": "-2/-3", "above_valence_band_eV": 5.87, "below_conduction_band_eV": 0.38}], "formation_energy_with_fermi_level_at_valence_band_top_eV": {"+1": 0.66, "0": 2.24, "-1": 4.89, "-2": 9.11, "-3": 14.98}, "formation_energy_with_fermi_level_in_mid_gap_eV": 1.77, "growth_for_these_energies": {"favours_the_defect": "most", "chemical_potentials_from_elements_at_0_K_eV": {"Pd": -0.09, "Y": -8.43}, "in_equilibrium_with": ["O₂ gas at 1000 K and 1 bar", "solid PdAlO₂ from Alexandria", "solid Al₂O₃ from the Materials Project"]}, "unpaired_electrons": {"+1": null, "0": 1, "-1": null, "-2": 1, "-3": 0}, "capture_of_a_carrier": {"charge_before": 0, "captures": "electron", "zero_phonon_line_eV": 3.6, "relaxation_energy_eV": 1.17, "mean_phonon_energy_meV": 68, "huang_rhys_factor": 17.1, "classical_barrier_to_nonradiative_capture_eV": 1.26, "emission_peak_if_radiative_eV": 2.43, "emission_width_at_300_K_eV": 0.72}}, "bader_charges": {"method": "Bader's partition of r²SCAN's density in our DFT code, on VASP's structures and spins, in units of e. They are usually much smaller than formal charges.", "by_the_cell's_charge": {"+2": {"guest": 1.43, "atom_that_it_replaces": 2.25, "nearest_neighbours": [{"element": "O", "count": 5, "mean_charge": -1.34, "in_the_perfect_crystal": -1.64}]}, "+1": {"guest": 1.41, "atom_that_it_replaces": 2.25, "nearest_neighbours": [{"element": "O", "count": 6, "mean_charge": -1.39, "in_the_perfect_crystal": -1.64}]}, "0": {"guest": 1.24, "atom_that_it_replaces": 2.25, "nearest_neighbours": [{"element": "O", "count": 5, "mean_charge": -1.46, "in_the_perfect_crystal": -1.64}]}, "−1": {"guest": 1.03, "atom_that_it_replaces": 2.25, "nearest_neighbours": [{"element": "O", "count": 6, "mean_charge": -1.57, "in_the_perfect_crystal": -1.64}]}, "−2": {"guest": 0.55, "atom_that_it_replaces": 2.25, "nearest_neighbours": [{"element": "O", "count": 4, "mean_charge": -1.59, "in_the_perfect_crystal": -1.64}]}, "−3": {"guest": 0.02, "atom_that_it_replaces": 2.25, "nearest_neighbours": [{"element": "Al", "count": 1, "mean_charge": 2.56, "in_the_perfect_crystal": 2.57}, {"element": "O", "count": 5, "mean_charge": -1.63, "in_the_perfect_crystal": -1.64}]}}}, "second_code": {"method": "Our DFT code repeated the stable states in r²SCAN as single points on VASP's structures and spins, with its own PAW files and its own energies of the elements. It then searched each for a lower electronic state, with the spin free and the atoms held. The structures, the band edges, any change in a larger supercell and any hydrogen-like estimate are taken from the first calculation, so those aren't checked.", "levels_above_valence_band": {"(+1/0)": {"VASP_eV": 1.58, "dft_eV": 1.58, "difference_as_percent_of_the_gap": 0.0}, "(0/−1)": {"VASP_eV": 2.65, "dft_eV": 2.63, "difference_as_percent_of_the_gap": -0.4}, "(−1/−2)": {"VASP_eV": 4.22, "dft_eV": 4.2, "difference_as_percent_of_the_gap": -0.3}, "(−2/−3)": {"VASP_eV": 5.87, "dft_eV": 5.86, "difference_as_percent_of_the_gap": -0.2}}, "formation_energy_from_the_elements_in_mid_gap": {"VASP_eV": 10.17, "dft_eV": 10.11, "difference_as_percent": -0.6}, "search_by_charge": {"+2": "It found no state more than 0.05 eV lower.", "+1": "It found no state more than 0.05 eV lower.", "0": "It found no state more than 0.05 eV lower.", "−1": "It found no state more than 0.05 eV lower.", "−2": "It found no state more than 0.05 eV lower.", "−3": "It found no state more than 0.05 eV lower."}}, "g0w0": {"method": "Our DFT code ran G₀W₀ from r²SCAN, without spin–orbit coupling, on the host's own cell, with a k-mesh of 2×2×2, and on the defect's closed shells, with the supercell's 80 sites and one k-point. A closed shell's quasiparticle gives the level with the atoms held, and our own code corrects that for the cell's size, taking its charge as a point. VASP's energy of the relaxation that follows is added where an electron leaves, and subtracted where one arrives. A level that takes several electrons at once is the mean of its steps. These levels weren't converged in the cell's size or checked against measurements, and a d or f level can depend strongly on the functional from which G₀W₀ starts.", "host's_gap_eV": 7.38, "levels": {"(+1/0)": {"r²SCAN's_level_as_percent_of_HSE06's_gap": 25, "G₀W₀'s_level_above_its_valence_band_eV": 1.83, "as_percent_of_its_gap": 25, "steps": [{"from_charge": 1, "to_charge": 0, "G₀W₀'s_level_with_the_atoms_held_eV": 2.86, "r²SCAN's_relaxation_energy_eV": 1.05, "change_in_a_larger_supercell_eV": 0.02}]}, "(−2/−3)": {"r²SCAN's_level_as_percent_of_HSE06's_gap": 94, "doubt": "Our DFT code warned of this quasiparticle, or it mixes several of r²SCAN's orbitals.", "G₀W₀'s_level_above_its_valence_band_eV": 6.7, "as_percent_of_its_gap": 91, "steps": [{"from_charge": -3, "to_charge": -2, "G₀W₀'s_level_with_the_atoms_held_eV": 5.35, "change_in_a_larger_supercell_eV": -0.11}]}}}}, "HSE06": {"method": {"name": "HSE06 supercell at one k-point, with the atoms relaxed from where r²SCAN left them after a search in PBEsol, and also from where the other hybrid did, and corrected for its size, with r²SCAN's changes of energy in a larger supercell of 160 atoms", "program": "Our DFT code, after the semilocal runs in VASP 6.6.1, with our own scripts for the search, the relaxations and the size correction", "known_error": "As it's run here, against 33 measured levels of 4d and 5d metals on a site (21 in Si or Ge), this method was 0.12 eV off on average, or 10% of the gap (32% at worst), and mostly too high, where guessing mid-gap is 26% off. Any that it didn't find in the gap (6) count as at its edge. That passed our mark. The tests of the method as it's run here weren't blind: the calculation, and our rules for which values count, were refined after results on those cases had been seen, though nothing was fitted to them."}, "values": {"host_band_gap_eV": 6.28, "stable_charges": [1, 0, -1, -2, -3], "further_charges_may_be_stable": true, "transition_levels": [{"charges": "+1/0", "above_valence_band_eV": 1.28, "below_conduction_band_eV": 5.0}, {"charges": "0/-1", "above_valence_band_eV": 2.34, "below_conduction_band_eV": 3.95}, {"charges": "-1/-2", "above_valence_band_eV": 4.04, "below_conduction_band_eV": 2.24}, {"charges": "-2/-3", "above_valence_band_eV": 5.86, "below_conduction_band_eV": 0.42}], "capture_of_a_carrier": {"charge_before": 0, "captures": "electron", "zero_phonon_line_eV": 3.95, "relaxation_energy_eV": 1.53, "mean_phonon_energy_meV": null, "huang_rhys_factor": null, "classical_barrier_to_nonradiative_capture_eV": null, "emission_peak_if_radiative_eV": 2.41, "emission_width_at_300_K_eV": null}}}, "DD-RSH-CAM": {"method": {"name": "DD-RSH-CAM supercell at one k-point, with the atoms relaxed from where r²SCAN left them after a search in PBEsol, and also from where the other hybrid did, and corrected for its size, with r²SCAN's changes of energy in a larger supercell of 160 atoms", "program": "Our DFT code, after the semilocal runs in VASP 6.6.1, with our own scripts for the search, the relaxations and the size correction", "known_error": "As it's run here, against 31 measured levels of 4d and 5d metals on a site (21 in Si or Ge), this method was 0.17 eV off on average, or 13% of the gap (32% at worst), and mostly too high, where guessing mid-gap is 25% off. Any that it didn't find in the gap (6) count as at its edge. That passed our mark. It gave no value for 2 more. The tests of the method as it's run here weren't blind: the calculation, and our rules for which values count, were refined after results on those cases had been seen, though nothing was fitted to them."}, "values": {"host_band_gap_eV": 8.08, "stable_charges": [1, 0, -1, -2, -3], "further_charges_may_be_stable": true, "transition_levels": [{"charges": "+1/0", "above_valence_band_eV": 2.27, "below_conduction_band_eV": 5.81}, {"charges": "0/-1", "above_valence_band_eV": 2.99, "below_conduction_band_eV": 5.09}, {"charges": "-1/-2", "above_valence_band_eV": 5.28, "below_conduction_band_eV": 2.8}, {"charges": "-2/-3", "above_valence_band_eV": 7.31, "below_conduction_band_eV": 0.77}]}}}, "formation_energy_from_the_elements_in_mid_gap": {"about": "The guest comes from its element at 0 K, and any atom that it replaces returns to its own, so no compound limits their chemical potentials. The Fermi level is in the middle of HSE06's gap, and each method has its own lowest charge there. The elements have r²SCAN's structures and magnetic orders in each method, but for weak moments and moves worth under 0.05 eV, and any change that r²SCAN found in a larger supercell is added in each. Unless it's noted otherwise, the r²SCAN and rev-vdW-DF2 values are VASP's, shifted by our DFT code's difference from it on single points in r²SCAN. The HSE06 value comes from the same code and supercells as its levels, with no dispersion forces. The rev-vdW-DF2 value comes from single points in VASP on r²SCAN's structures and spins, at each charge within 0.5 eV of the lowest in r²SCAN. HSE06's and rev-vdW-DF2's formation energies haven't been checked against measurements. HSE06's value rests on elemental Pd and Y, and a hybrid is poorly suited to a metal with partly filled d bands.", "r²SCAN": {"program": "VASP, shifted towards our DFT code", "charge": -1, "energy_eV": 10.11}, "HSE06": {"program": "our DFT code", "charge": -1, "energy_eV": 9.75, "by_charge_with_fermi_level_at_valence_band_top_eV": {"+1": 9.27, "0": 10.56, "−1": 12.89, "−2": 16.94, "−3": 22.8}}, "rev-vdW-DF2": {"program": "VASP, shifted towards our DFT code", "charge": -1, "energy_eV": 10.16}, "agreement": {"on_the_sign": "they agree", "spread_eV": 0.41, "spread_as_percent_of_the_mean_size": 4}}, "explaining_quantities": {"about": "These are for the first supercell, and the charges that came out stable, except those whose energy is only an estimate. Each functional relaxes from the last one's structure, and stops once it's predicted to gain under 8 meV more (16 in r²SCAN, after its first step), so distances may be a few hundredths of an Å off its own minimum, or still the last one's. One k-point can split bonds that should be equal, by as much as 6% for a soft centre in a narrow gap, and so a splitting of that size doesn't show a real distortion. A guest's move off its site may be false too. Orbitals are Kohn–Sham ones at the supercell's one k-point, which misses the band edges, and count from that functional's own valence-band top with no correction for the cell's charge, so they aren't transition levels. The nearest atoms needn't all be bonded.", "host_band_edges_on_r²SCAN's_structure_with_the_mean_potentials_aligned": {"r²SCAN": {"valence_band_top_eV": 0.0, "conduction_band_bottom_eV": 5.12}, "HSE06": {"valence_band_top_eV": -0.83, "conduction_band_bottom_eV": 5.42}}, "host_static_permittivity_in_r²SCAN_principal_values": [11.2, 11.2, 11.2], "r²SCAN": {"moments_and_shares": "within VASP's atomic spheres", "nearest_atoms_of_the_replaced_atom_Å": {"O": [2.31, 2.31, 2.31, 2.31, 2.44, 2.44, 2.44, 2.44]}, "by_charge": {"+2": {"is_settled": false, "nearest_atoms_Å": {"O": [2.0, 2.02, 2.1, 2.12, 2.13, 2.61, 2.71], "Al": [2.86]}, "guest_off_its_site_Å": 0.46, "largest_move_of_a_host_atom_Å": 0.28, "the_cell's_moment_μB": 1, "moment_on_the_guest_μB": 0.07, "highest_filled_orbital": {"eV": 0.14, "percent_on_the_guest": 2}, "lowest_empty_orbital": {"eV": 0.23, "percent_on_the_guest": 15}}, "+1": {"is_settled": false, "nearest_atoms_Å": {"O": [2.01, 2.04, 2.05, 2.07, 2.24, 2.38], "Al": [2.94, 3.01]}, "guest_off_its_site_Å": 0.57, "largest_move_of_a_host_atom_Å": 0.24, "the_cell's_moment_μB": 0, "highest_filled_orbital": {"eV": 0.18, "percent_on_the_guest": 2}, "lowest_empty_orbital": {"eV": 1.13, "percent_on_the_guest": 51}}, "0": {"no_atom_moved_in_this_functional": true, "nearest_atoms_Å": {"O": [2.04, 2.09, 2.17, 2.21, 2.29, 2.52, 2.98], "Al": [2.9]}, "guest_off_its_site_Å": 0.46, "largest_move_of_a_host_atom_Å": 0.24, "the_cell's_moment_μB": 1, "moment_on_the_guest_μB": 0.63, "highest_filled_orbital": {"eV": 0.74, "percent_on_the_guest": 44}, "lowest_empty_orbital": {"eV": 1.96, "percent_on_the_guest": 56}}, "-1": {"is_settled": false, "nearest_atoms_Å": {"O": [2.23, 2.23, 2.25, 2.47, 2.48, 2.94, 2.94]}, "guest_off_its_site_Å": 0.41, "largest_move_of_a_host_atom_Å": 0.16, "the_cell's_moment_μB": 2, "moment_on_the_guest_μB": 1.38, "highest_filled_orbital": {"eV": 1.48, "percent_on_the_guest": 50}, "lowest_empty_orbital": {"eV": 2.85, "percent_on_the_guest": 76}}, "-2": {"nearest_atoms_Å": {"O": [2.18, 2.18, 2.93, 2.93], "Al": [2.99, 2.99]}, "guest_off_its_site_Å": 0.74, "largest_move_of_a_host_atom_Å": 0.18, "the_cell's_moment_μB": 1, "moment_on_the_guest_μB": 0.78, "highest_filled_orbital": {"eV": 2.65, "percent_on_the_guest": 65}, "lowest_empty_orbital": {"eV": 4.42, "percent_on_the_guest": 79}}, "-3": {"nearest_atoms_Å": {"O": [2.51, 2.65, 2.67, 2.83], "Al": [2.7], "Y": [2.83]}, "guest_off_its_site_Å": 0.71, "largest_move_of_a_host_atom_Å": 0.42, "the_cell's_moment_μB": 0, "highest_filled_orbital": {"eV": 4.11, "percent_on_the_guest": 85}, "lowest_empty_orbital": {"eV": 5.45, "percent_on_the_guest": 1}}}}, "HSE06": {"moments_and_shares": "Hirshfeld's and Voronoi's, in our DFT code", "nearest_atoms_of_the_replaced_atom_Å": {"O": [2.3, 2.3, 2.31, 2.31, 2.44, 2.44, 2.44, 2.44]}, "by_charge": {"+3": {"is_settled": false, "nearest_atoms_Å": {"O": [1.95, 1.99, 2.08, 2.08, 2.09, 2.34, 2.82], "Al": [2.82]}, "guest_off_its_site_Å": 0.53, "largest_move_of_a_host_atom_Å": 1.03, "the_cell's_moment_μB": 0, "highest_filled_orbital": {"eV": 0.03, "percent_on_the_guest": 3}, "lowest_empty_orbital": {"eV": 2.47, "percent_on_the_guest": 48}}, "+2": {"is_settled": false, "nearest_atoms_Å": {"O": [1.94, 1.96, 2.06, 2.07, 2.11, 2.73, 2.83], "Al": [2.8]}, "guest_off_its_site_Å": 0.54, "largest_move_of_a_host_atom_Å": 0.34, "the_cell's_moment_μB": 1, "moment_on_the_guest_μB": 0.01, "highest_filled_orbital": {"eV": 0.09, "percent_on_the_guest": 0}, "lowest_empty_orbital": {"eV": 1.71, "percent_on_the_guest": 9}}, "+1": {"nearest_atoms_Å": {"O": [1.97, 2.0, 2.02, 2.04, 2.23, 2.36], "Al": [2.94, 3.0]}, "guest_off_its_site_Å": 0.59, "largest_move_of_a_host_atom_Å": 0.26, "the_cell's_moment_μB": 0, "highest_filled_orbital": {"eV": 0.16, "percent_on_the_guest": 1}, "lowest_empty_orbital": {"eV": 2.41, "percent_on_the_guest": 47}}, "0": {"nearest_atoms_Å": {"O": [2.0, 2.07, 2.13, 2.17, 2.55, 3.0], "Al": [2.89]}, "guest_off_its_site_Å": 0.49, "largest_move_of_a_host_atom_Å": 0.27, "the_cell's_moment_μB": 1, "moment_on_the_guest_μB": 0.65, "highest_filled_orbital": {"eV": 0.66, "percent_on_the_guest": 30}, "lowest_empty_orbital": {"eV": 3.34, "percent_on_the_guest": 51}}, "-1": {"nearest_atoms_Å": {"O": [1.99, 1.99, 2.06, 2.06], "Al": [2.89, 2.89], "Y": [2.92, 2.92]}, "guest_off_its_site_Å": 0.98, "largest_move_of_a_host_atom_Å": 0.18, "the_cell's_moment_μB": 0, "highest_filled_orbital": {"eV": 0.72, "percent_on_the_guest": 37}, "lowest_empty_orbital": {"eV": 4.96, "percent_on_the_guest": 57}}, "-2": {"nearest_atoms_Å": {"O": [2.18, 2.18, 2.27, 2.27, 2.93, 2.93], "Al": [2.99, 2.99]}, "guest_off_its_site_Å": 0.73, "largest_move_of_a_host_atom_Å": 0.19, "the_cell's_moment_μB": 1, "moment_on_the_guest_μB": 0.78, "highest_filled_orbital": {"eV": 2.42, "percent_on_the_guest": 53}, "lowest_empty_orbital": {"eV": 6.03, "percent_on_the_guest": 73}}, "-3": {"nearest_atoms_Å": {"O": [2.29, 2.49, 2.66, 2.68, 2.87], "Al": [2.74], "Y": [2.85]}, "guest_off_its_site_Å": 0.69, "largest_move_of_a_host_atom_Å": 0.41, "the_cell's_moment_μB": 0, "highest_filled_orbital": {"eV": 4.05, "percent_on_the_guest": 77}, "lowest_empty_orbital": {"eV": 6.62, "percent_on_the_guest": 0}}}}, "DD-RSH-CAM": {"moments_and_shares": "Hirshfeld's and Voronoi's, in our DFT code", "nearest_atoms_of_the_replaced_atom_Å": {"O": [2.3, 2.3, 2.3, 2.3, 2.46, 2.46, 2.46, 2.46]}, "by_charge": {"+3": {"is_settled": false, "nearest_atoms_Å": {"O": [1.9, 1.96, 2.04, 2.07, 2.08, 2.42, 2.87], "Al": [2.82]}, "guest_off_its_site_Å": 0.57, "largest_move_of_a_host_atom_Å": 1.06, "the_cell's_moment_μB": 0, "highest_filled_orbital": {"eV": 0.05, "percent_on_the_guest": 1}, "lowest_empty_orbital": {"eV": 4.46, "percent_on_the_guest": 50}}, "+2": {"is_settled": false, "nearest_atoms_Å": {"O": [1.89, 1.92, 2.01, 2.04, 2.08, 2.88, 2.93], "Al": [2.8]}, "guest_off_its_site_Å": 0.63, "largest_move_of_a_host_atom_Å": 0.36, "the_cell's_moment_μB": 1, "moment_on_the_guest_μB": 0.0, "highest_filled_orbital": {"eV": 0.1, "percent_on_the_guest": 0}, "lowest_empty_orbital": {"eV": 3.98, "percent_on_the_guest": 38}}, "+1": {"nearest_atoms_Å": {"O": [1.95, 2.05, 2.07, 2.15, 2.16, 2.85], "Al": [2.78, 2.99]}, "guest_off_its_site_Å": 0.6, "largest_move_of_a_host_atom_Å": 0.3, "the_cell's_moment_μB": 2, "moment_on_the_guest_μB": 0.71, "highest_filled_orbital": {"eV": 0.21, "percent_on_the_guest": 20}, "lowest_empty_orbital": {"eV": 4.51, "percent_on_the_guest": 11}}, "0": {"nearest_atoms_Å": {"O": [1.98, 2.07, 2.09, 2.15, 2.24, 2.62], "Al": [2.88, 3.03]}, "guest_off_its_site_Å": 0.54, "largest_move_of_a_host_atom_Å": 0.29, "the_cell's_moment_μB": 1, "moment_on_the_guest_μB": 0.73, "highest_filled_orbital": {"eV": 0.48, "percent_on_the_guest": 19}, "lowest_empty_orbital": {"eV": 5.14, "percent_on_the_guest": 52}}, "-1": {"nearest_atoms_Å": {"O": [2.2, 2.21, 2.22, 2.23, 2.46, 2.48], "Al": [2.97, 2.98]}, "guest_off_its_site_Å": 0.45, "largest_move_of_a_host_atom_Å": 0.17, "the_cell's_moment_μB": 2, "moment_on_the_guest_μB": 1.54, "highest_filled_orbital": {"eV": 1.02, "percent_on_the_guest": 26}, "lowest_empty_orbital": {"eV": 6.77, "percent_on_the_guest": 75}}, "-2": {"nearest_atoms_Å": {"O": [2.19, 2.19, 2.3, 2.3, 2.91, 2.91], "Al": [3.0, 3.0]}, "guest_off_its_site_Å": 0.69, "largest_move_of_a_host_atom_Å": 0.19, "the_cell's_moment_μB": 1, "moment_on_the_guest_μB": 0.84, "highest_filled_orbital": {"eV": 2.11, "percent_on_the_guest": 47}, "lowest_empty_orbital": {"eV": 8.43, "percent_on_the_guest": 1}}, "-3": {"nearest_atoms_Å": {"O": [2.34, 2.48, 2.51, 2.82, 2.86], "Al": [3.0], "Y": [3.0]}, "guest_off_its_site_Å": 0.58, "largest_move_of_a_host_atom_Å": 0.36, "the_cell's_moment_μB": 0, "highest_filled_orbital": {"eV": 4.34, "percent_on_the_guest": 78}, "lowest_empty_orbital": {"eV": 8.44, "percent_on_the_guest": 0}}}}}, "structure": {"host": {"relaxed_in": "r²SCAN", "relaxed_by": "our DFT code", "cell": {"a": 12.01}, "sites": [["Y", "24c", 0.125, 0, 0.25], ["Al", "16a", 0, 0, 0], ["Al", "24d", 0.375, 0, 0.25], ["O", "96h", 0.0307, 0.0504, 0.649]], "starting_structure": "a measured one from the Crystallography Open Database"}, "defect_in_r²SCAN": {"supercell_vectors_Å": [[6.005, 6.005, -6.005], [6.005, 6.005, 6.005], [6.005, -6.005, -6.005]], "the_16_nearest_atoms_from_the_guest_by_charge_Å": {"+2, not settled": [["O", -0.16, 1.99, 0.17], ["O", -1.62, -0.81, 0.89], ["O", 0.47, 0.08, 2.04], ["O", 1.79, 0.79, -0.82], ["O", -1.53, 0.29, -1.45], ["O", 2.04, -1.57, 0.39], ["O", -0.11, -2.64, -0.63], ["Al", -2.83, -0.3, -0.34], ["O", 0.44, -0.7, -2.9], ["Al", -1.38, -0.31, 2.76], ["Al", 3.11, -0.32, -0.29], ["Al", 1.68, 2.7, -0.29], ["Al", -1.43, 2.69, 1.27], ["O", -1.98, 1.46, 2.37], ["Al", 1.71, 1.21, 2.71], ["Y", -1.33, 2.73, -1.84]], "+1, not settled": [["O", 0.28, 0.08, 1.99], ["O", -0.37, 2.0, 0.05], ["O", 1.67, 0.81, -0.88], ["O", -1.71, -0.87, 0.77], ["O", 1.6, -1.54, 0.21], ["O", -1.74, 0.24, -1.6], ["Al", 2.88, -0.43, -0.38], ["Al", -2.96, -0.36, -0.44], ["Al", 1.48, 2.67, -0.39], ["O", 0.27, -0.76, -2.97], ["Al", -1.57, -0.37, 2.64], ["O", -0.35, -2.99, -0.78], ["Al", 1.55, 1.17, 2.64], ["Al", -1.63, 2.65, 1.15], ["O", 2.08, 2.28, 1.38], ["O", -2.17, 1.4, 2.26]], "0": [["O", 1.65, 0.85, -0.83], ["O", -1.74, -0.82, 0.83], ["O", -0.38, 2.13, 0.09], ["O", 0.23, 0.12, 2.2], ["O", 1.68, -1.53, 0.31], ["O", -1.92, 0.36, -1.6], ["Al", 2.87, -0.36, -0.3], ["O", 0.22, -0.69, -2.9], ["Al", -2.98, -0.29, -0.37], ["O", -0.37, -2.92, -0.71], ["Al", 1.42, 2.72, -0.31], ["Al", -1.57, -0.3, 2.7], ["Al", 1.49, 1.23, 2.73], ["Al", -1.63, 2.72, 1.21], ["O", 2.04, 2.33, 1.47], ["O", -2.19, 1.48, 2.32]], "-1, not settled": [["O", 0.28, 0.12, 2.21], ["O", -0.29, 2.21, 0.11], ["O", 1.84, 0.94, -0.89], ["O", -1.85, -0.88, 0.93], ["O", 1.88, -1.55, 0.36], ["O", -1.9, 0.36, -1.56], ["O", 0.27, -0.67, -2.85], ["O", -0.29, -2.85, -0.67], ["Al", 2.94, -0.31, -0.29], ["Al", -2.95, -0.28, -0.32], ["Al", 1.5, 2.72, -0.29], ["Al", -1.51, -0.29, 2.72], ["Al", 1.52, 1.23, 2.74], ["Al", -1.54, 2.75, 1.23], ["O", 2.11, 2.35, 1.5], ["O", -2.12, 1.51, 2.34]], "-2": [["O", -2.03, 0.1, -0.78], ["O", 2.03, 0.79, -0.1], ["O", 0.24, -0.95, -2.04], ["O", -0.24, 2.04, 0.95], ["O", 1.97, -1.81, 1.19], ["O", -1.97, -1.18, 1.82], ["Al", 1.53, 2.51, 0.54], ["Al", -1.53, -0.53, -2.51], ["Y", 1.47, 0.96, -2.43], ["Y", -1.47, 2.44, -0.97], ["Al", 2.96, -0.55, 0.55], ["Al", -2.96, -0.55, 0.55], ["O", -0.28, -3.08, 0.13], ["O", 0.28, -0.13, 3.08], ["O", -0.91, 1.26, -2.88], ["O", 0.91, 2.88, -1.26]], "-3": [["O", -0.11, 0.66, 2.16], ["O", 1.89, -1.26, 0.0], ["O", -2.36, -0.44, 0.74], ["O", 1.71, 1.53, -1.32], ["O", -0.55, -2.41, -1.02], ["Al", 2.62, 0.21, -0.62], ["O", -0.58, 2.76, -0.21], ["Y", 1.15, -1.24, 2.28], ["Al", -1.86, 0.2, 2.44], ["O", -2.28, 0.86, -1.89], ["Al", 1.2, -2.85, -0.62], ["O", -0.03, -0.18, -3.18], ["Al", 1.2, 1.73, 2.44], ["Y", -1.74, -2.67, 0.86], ["Al", -3.24, 0.22, -0.6], ["Al", 1.18, 3.17, -0.61]]}}}, "notes": {"on all the methods": ["Charges from +3 to −3 were calculated, in a supercell of 80 atoms whose images lie 10.4 Å apart. There, at one mean-value k-point, away from Γ, VASP relaxed 141 defect structures with PBEsol, and then, with r²SCAN, the best at each charge that the defect held. A relaxation stops, often at its first step in the second functional, once it is predicted to gain under 4 meV more in the first or 8 meV in the second (16 after its first step), and that gain is counted. One that runs out of steps may have up to 50 meV left. The size correction (after Kumagai and Oba) uses a static permittivity of 11.2. Of the structures in PBEsol, 84 began from random distortions, at charges of +3, +2, +1, 0, −1, −2 and −3. Where PBEsol left other forms near the best there, the lowest few were relaxed in r²SCAN too. Last, nine in PBEsol began from the best structure of a nearby charge. That stage, with its finds carried to nearby charges, lowered the first supercell's own state by 0.11 eV at +3 and 0.09 eV at +2. Since the first supercell's size can decide between close structures, two more of them, at a charge of −3, were relaxed in r²SCAN in a larger one too. No clearly lower state came of that.", "Only the nearest neighbours are listed, so longer bonds may be left out.", "Every value leaves out spin–orbit coupling, which in r²SCAN hardly changes the host's gap.", "The host was relaxed with its symmetry kept. On a coarser k-mesh that both codes took, VASP's gap with the supercell's PAW files differs from our DFT code's in HSE06 by +0.012 eV (+0.2%).", "DD-RSH-CAM's share of exact exchange comes from the electronic permittivity in r²SCAN, and wasn't made self-consistent.", "The search can still miss a lower structure. In 91 settled defects of a random sample, twelve further random starting structures at each charge that they held lowered the least energy at some Fermi level by over 0.1 eV in 11, in r²SCAN's first supercell. The median of those falls was 0.4 eV (17% of the gap), and the largest 1.9 eV. Counting unstable charges too, 27 of 424 states fell by over 0.1 eV. This record's values include no such further random structures.", "At a charge of +3 and +2, the stage with random starts replaced the search's earlier state, for a gain of under 0.5 eV. That earlier state didn't go on to any larger supercell or hybrid, where it could be the lower. ", "To scale any error here, 0.1 eV is 1.6% of this crystal's gap in HSE06. The tests and other runs of ours that the methods' notes cite mostly used earlier builds of the programs."], "on r²SCAN": ["Aligned by the mean electrostatic potential, HSE06's valence-band top lies 0.83 eV below r²SCAN's, and its conduction-band bottom 0.31 eV above r²SCAN's, whose gap is 5.12 eV with the supercell's settings. Unless it is said below, a deep level stays put while those edges move, so its depth changes by that edge's shift.", "With r²SCAN, VASP also relaxed the states that are stable or nearly so in a larger supercell, of 160 atoms whose images lie 12.0 Å apart, and corrected them likewise. That changed their energies by −0.11 eV at +3, −0.09 eV at +2, −0.02 eV at +1, 0.00 eV at 0, 0.00 eV at −1, −0.07 eV at −2 and −0.17 eV at −3. The results include those changes, while the structures and the relaxation that follows a capture are the first cell's. Any other charge takes the change of the nearest one that was repeated. Counting from the valence-band top, the first cell alone gave (+2/+1) at 0.52 eV; (+1/0) at 1.56 eV; (0/−1) at 2.65 eV; (−1/−2) at 4.28 eV; (−2/−3) at 5.98 eV. Not all of that is settled. A still larger cell might move (−2/−3) by up to as much again, either way.", "At a charge of −1, with two unpaired electrons and 71% of the atoms' spin on one Pd, it has 6 O at 2.23 to 2.48 Å, where Y had 8 O at 2.31 to 2.44 Å (of which 2 O are now 2.94 Å away), and lies 0.4 Å off the site. At a charge of 0, with one unpaired electron and 63% of the atoms' spin on one Pd, it has 5 O at 2.04 to 2.29 Å, where Y had 8 O at 2.31 to 2.44 Å (of which 3 O are now 2.52 to 3.03 Å away), and lies 0.5 Å off the site. At a charge of +1, it has 6 O at 2.01 to 2.38 Å, where Y had 8 O at 2.31 to 2.44 Å (of which 2 O are now 3.08 to 3.11 Å away), and lies 0.6 Å off the site.", "At a charge of +3 it or the atoms near it can rearrange, but the best such structure that was found misses being stable by 0.09 eV where it comes nearest: it has 6 O at 1.98 to 2.31 Å, where Y had 8 O at 2.31 to 2.44 Å (of which 2 O are now 2.82 Å away), and lies 0.5 Å off the site, and one O atom has moved 1.0 Å off its site, and two O have formed a bond of 1.50 Å.", "At a charge of 0 the defect can capture an electron from the conduction-band bottom, which frees 3.60 eV. The atoms then move, by 2.0 amu^½ Å in mass-weighted distance, and give 1.17 eV to phonons, so the emission peaks at 2.43 eV. Of that relaxation, 0.41 eV is the correction for the cell's size, mostly for the ions' polarisation beyond it. The motion and its forces are only those within the cell. By the forces that set off that motion, the phonons' mean energy is 68 meV, and so the Huang–Rhys factor is 17. That makes the band 0.67 eV wide at half its height in the cold, and 0.72 eV at 300 K. The two states' parabolas cross 1.3 eV up, which is the classical barrier to capture without light. Any error in HSE06's gap passes into these energies. Stiff modes rule the phonons' mean energy, so the Huang–Rhys factor is a lower bound. This isn't the light of a transition within Pd's own d or f shells, which wasn't calculated. The electron is taken from its band's edge, though by this method it first traps itself in this crystal, by perhaps 0.25 eV, which would lower the zero-phonon line by as much. In our tests of an earlier version of this method in GaN, emission peaks were 0.15 to 0.9 eV too low, or 4 to 26% of its gap.", "Where Pd has a partly filled d or f shell, its levels are less sure, since r²SCAN misplaces such a shell. The spin isn't settled, since in the first supercell, with two unpaired electrons the charge of +1 lies only about 0.15 eV higher than with none; and with no unpaired electrons the charge of −1 lies only about 0.04 eV higher than with two.", "At a charge of +2 the last hole lies on the host, is repelled by the defect, and is bound by less than the valence-band top moves from r²SCAN to HSE06, so that charge isn't counted. Whether a charge more positive than +1 is stable isn't known, since that turns on an energy that this method can't give.", "These numbers aren't settled, and are only for information. With the Fermi level at the valence-band top, the formation energy came out at 0.16 eV at a charge of +3 and 0.07 eV at +2. Counted from the valence-band top, the runs put the level (+2/+1) at 0.59 eV.", "O₂ is taken as no richer than at 1000 K and 1 bar, and all else is at 0 K. With the Fermi level less than 1.70 eV below the conduction-band bottom its energy is below zero, so it would form until it had pushed the Fermi level back.", "The size correction reaches 1.6 eV in the first supercell, so the energy at a charge of −3 is less sure. By this method, the last electron at a charge of −3 is bound hardly more deeply, if at all, than one that traps itself in the perfect crystal, which gains perhaps 0.25 eV with its self-interaction avoided. So it may belong or pass to the host, and that charge may not be stable. HSE06 often makes so wide a gap too narrow, by a few tenths of an eV or, in the widest, by over 2 eV, so levels may lie further from one edge or both than is given, and one just inside the true gap may be missed. The edges' error also passes into the formation energies of charged states, and of those with a shallow or localised carrier.", "The chemical potentials rest on energies at 0 K in r²SCAN, by our DFT code, of the elements, the host and any competing phases, each relaxed within its symmetry and searched for lower magnetic states in small cells. Those phases were picked from lists of known and predicted crystals by earlier calculations and learned potentials' estimates, so one may have been missed. Unmeasured cells that seem to be only the host with a little of the guest weren't counted.", "The potentials depend on a compound of which our lists have no measured structure. If it isn't really so stable, the defect would usually cost less."], "on HSE06": ["Our DFT code then relaxed the perfect cell and 13 of the defect's structures in HSE06, on the same lattice. The perfect cell's atoms moved by up to 0.01 Å, which gained 0.02 eV, and the defect's structures were given the same moves beforehand. The valence-band top and the gap of 6.28 eV are HSE06's by our DFT code for the crystal's own cell, whose atoms were relaxed likewise, but on a k-mesh and with its symmetry kept. That widened the gap by 0.03 eV.", "A charge of +3 or +2 isn't counted, since in r²SCAN the last carrier at +2 lies on the host, and is repelled by the defect.", "At each structure's end our DFT code searched for a lower electronic state, with the net spin free. The atoms were held in that search, so it can miss a state that is lower only once they have moved. For the states that count it found none more than 0.03 eV lower.", "At a charge of +1 the defect was also relaxed from the structure and spin that it has in DD-RSH-CAM, which gave no clearly lower state that it holds tightly. At a charge of −3 the defect was also relaxed from the structure and spin that it has in DD-RSH-CAM, which gave no clearly lower state that it holds tightly.", "With r²SCAN, VASP also relaxed the states that are stable or nearly so in a larger supercell, of 160 atoms whose images lie 12.0 Å apart, and corrected them likewise. That changed their energies by −0.11 eV at +3, −0.09 eV at +2, −0.02 eV at +1, 0.00 eV at 0, 0.00 eV at −1, −0.07 eV at −2 and −0.17 eV at −3. HSE06 wasn't run in that cell, and its energies at those charges are given the same changes. A still larger cell might move a level by up to as much again, either way. Any other charge takes the change of the nearest one that was repeated.", "As the Fermi level rises through the gap, the defect's charge seems to go from +3 to +2, then +1, then 0, then −1, then −2, then −3. (+3/+2) isn't settled, and came out 0.27 eV above the valence-band top and 6.01 eV below the conduction-band bottom. (+2/+1) isn't settled, and came out 0.43 eV above the valence-band top and 5.86 eV below the conduction-band bottom. (+1/0) lies 1.28 eV above the valence-band top and 5.00 eV below the conduction-band bottom. (0/−1) lies 2.34 eV above the valence-band top and 3.95 eV below the conduction-band bottom. (−1/−2) lies 4.04 eV above the valence-band top and 2.24 eV below the conduction-band bottom. (−2/−3) lies 5.86 eV above the valence-band top and 0.42 eV below the conduction-band bottom.", "Counting from the valence-band top, the study from r²SCAN's energies, in HSE06's gap of 6.25 eV on r²SCAN's structure, has (+2/+1) at 0.59 eV; (+1/0) at 1.58 eV; (0/−1) at 2.65 eV; (−1/−2) at 4.22 eV; (−2/−3) at 5.87 eV. Not all of that study's levels are settled.", "At a charge of −1, it has 4 O at 1.99 to 2.06 Å, where Y had 8 O at 2.30 to 2.44 Å (of which 4 O are now 3.11 to 3.30 Å away), and lies 1.0 Å off the site. At a charge of −2, with one unpaired electron and 76% of the atoms' spin on one Pd, it has 4 O at 2.18 to 2.27 Å, where Y had 8 O at 2.30 to 2.44 Å (of which 4 O are now 2.93 to 3.10 Å away), and lies 0.7 Å off the site. At a charge of +1, it has 6 O at 1.97 to 2.36 Å, where Y had 8 O at 2.30 to 2.44 Å (of which 2 O are now 3.13 Å away), and lies 0.6 Å off the site.", "The defect's own relaxation in HSE06 gained 0.09 eV at +3, 0.24 eV at +2, 0.05 eV at +1, 0.03 eV at 0, 0.02 eV at −1, 0.01 eV at −2 and 0.03 eV at −3.", "At a charge of 0 the defect can capture an electron from the conduction-band bottom, which frees 3.95 eV. The atoms then move, by 11.6 amu^½ Å in mass-weighted distance, and give 1.53 eV to phonons, so the emission peaks at 2.41 eV. Of that relaxation, 0.40 eV is the correction for the cell's size, mostly for the ions' polarisation beyond it. The motion and its forces are only those within the cell. Any error in HSE06's gap passes into these energies. So this capture's relaxation may include a step from one well to another, which one pair of parabolas doesn't describe, and no phonon energy, Huang–Rhys factor, barrier or width is given. This isn't the light of a transition within Pd's own d or f shells, which wasn't calculated. This hybrid's light, as it's calculated here, wasn't checked against measurement.", "Where Pd has a partly filled d or f shell, its levels are less sure, since its starting structures and spins come from semilocal functionals, and a hybrid too can misplace such a shell. That near the valence-band top, and at so high a charge, (+3/+2) may not lie in the gap at all, given the error of the correction for the cell's size.", "In the study in r²SCAN, the last electron at a charge of −3 is bound hardly more deeply, if at all, than one that traps itself in the perfect crystal, which gains perhaps 0.25 eV with its self-interaction avoided. So it may belong or pass to the host, and that charge may not be stable. HSE06 often makes so wide a gap too narrow, by a few tenths of an eV or, in the widest, by over 2 eV, so levels may lie further from one edge or both than is given, and one just inside the true gap may be missed.", "The search can miss holes that are trapped on separate anions, and the hybrid was given a further start for them only where its notes say so, on one choice of atoms. So a state with several holes may lie lower than any here, by some tenths of an eV or more, which would move or add levels on the valence band's side."], "on DD-RSH-CAM": ["Our DFT code then relaxed the perfect cell and 13 of the defect's structures in DD-RSH-CAM, on the same lattice. The perfect cell's atoms moved by up to 0.02 Å, which gained 0.08 eV, and the defect's structures were given the same moves beforehand. The valence-band top and the gap of 8.08 eV are DD-RSH-CAM's by our DFT code for the crystal's own cell, whose atoms were relaxed likewise, but on a k-mesh and with its symmetry kept. That widened the gap by 0.01 eV. DD-RSH-CAM's share of exact exchange falls from 100% at short range to 29% at long range, which is the inverse of the crystal's electronic permittivity, and is half way between at 0.3 Å.", "A charge of +3 or +2 isn't counted, since in r²SCAN the last carrier at +2 lies on the host, and is repelled by the defect.", "At each structure's end our DFT code searched for a lower electronic state, with the net spin free. The atoms were held in that search, so it can miss a state that is lower only once they have moved. For the states that count it found none more than 0.03 eV lower.", "At a charge of −1 the defect was also relaxed from the structure and spin that it has in HSE06, which gave no clearly lower state that it holds tightly. At a charge of −3 the defect was also relaxed from the structure and spin that it has in HSE06, which gave no clearly lower state that it holds tightly.", "With r²SCAN, VASP also relaxed the states that are stable or nearly so in a larger supercell, of 160 atoms whose images lie 12.0 Å apart, and corrected them likewise. That changed their energies by −0.11 eV at +3, −0.09 eV at +2, −0.02 eV at +1, 0.00 eV at 0, 0.00 eV at −1, −0.07 eV at −2 and −0.17 eV at −3. DD-RSH-CAM wasn't run in that cell, and its energies at those charges are given the same changes. A still larger cell might move a level by up to as much again, either way. Any other charge takes the change of the nearest one that was repeated.", "Counting from the valence-band top, the study from r²SCAN's energies, in HSE06's gap of 6.3 eV, has (+2/+1) at 0.59 eV; (+1/0) at 1.58 eV; (0/−1) at 2.65 eV; (−1/−2) at 4.22 eV; (−2/−3) at 5.87 eV. That puts (+2/+1) 5.67 eV, (+1/0) 4.67 eV, (0/−1) 3.60 eV, (−1/−2) 2.04 eV and (−2/−3) 0.38 eV below HSE06's conduction-band bottom. Not all of that study's levels are settled.", "At a charge of −1, with two unpaired electrons and 77% of the atoms' spin on one Pd, it has 6 O at 2.20 to 2.48 Å, where Y had 8 O at 2.30 to 2.46 Å (of which 2 O are now 3.00 Å away), and lies 0.5 Å off the site. At a charge of 0, with one unpaired electron and 68% of the atoms' spin on one Pd, it has 5 O at 1.98 to 2.24 Å, where Y had 8 O at 2.30 to 2.46 Å (of which 3 O are now 2.62 to 3.11 Å away), and lies 0.5 Å off the site. At a charge of −2, with one unpaired electron and 80% of the atoms' spin on one Pd, it has 4 O at 2.19 to 2.30 Å, where Y had 8 O at 2.30 to 2.46 Å (of which 4 O are now 2.91 to 3.11 Å away), and lies 0.7 Å off the site. At a charge of +1, with two unpaired electrons and 77% of the atoms' spin on one O and one Pd, it has 5 O at 1.95 to 2.16 Å, where Y had 8 O at 2.30 to 2.46 Å (of which 3 O are now 2.85 to 3.16 Å away), and lies 0.6 Å off the site.", "The defect's own relaxation in DD-RSH-CAM gained 0.31 eV at +3, 0.61 eV at +2, 0.84 eV at +1, 0.11 eV at 0, 0.02 eV at −1, 0.03 eV at −2 and 0.10 eV at −3.", "Of that relaxation, 0.43 eV is the correction for the cell's size, mostly for the ions' polarisation beyond it. The motion and its forces are only those within the cell. By the forces that set off that motion, the phonons' mean energy is 73 meV, and so the Huang–Rhys factor is 21. That makes the band 0.78 eV wide at half its height in the cold, and 0.83 eV at 300 K. The two states' parabolas cross 2.1 eV up, which is the classical barrier to capture without light. Any error in DD-RSH-CAM's gap passes into these energies. Stiff modes rule the phonons' mean energy, so the Huang–Rhys factor is a lower bound. This isn't the light of a transition within Pd's own d or f shells, which wasn't calculated. This hybrid's light, as it's calculated here, wasn't checked against measurement.", "Where Pd has a partly filled d or f shell, its levels are less sure, since its starting structures and spins come from semilocal functionals, and a hybrid too can misplace such a shell.", "In the study in r²SCAN, the last electron at a charge of −3 is bound hardly more deeply, if at all, than one that traps itself in the perfect crystal, which gains perhaps 0.25 eV with its self-interaction avoided. So it may belong or pass to the host, and that charge may not be stable. In our tests on oxides of Zn, Cd or main-group metals, DD-RSH-CAM's gap was usually wider than the measured one, in nine of them by 0.7 eV on average. So this gap may be too wide, and levels may lie nearer one edge or both than is given.", "The search can miss holes that are trapped on separate anions, and the hybrid was given a further start for them only where its notes say so, on one choice of atoms. So a state with several holes may lie lower than any here, by some tenths of an eV or more, which would move or add levels on the valence band's side.", "No charge more positive than +3 was calculated, though it may reach one, so a level may be missing, and the formation energy too high."]}, "run_times": ["HSE06 single point, with a search for lower states, in our DFT code, 2 runs (80 atoms): 156 to 205 s each on 8 vCPUs (AMD EPYC).", "HSE06 relaxation, with a search for lower states, in our DFT code, 15 runs (80 atoms): 130 to 5,876 s each on 8 vCPUs (AMD EPYC, Intel Xeon).", "HSE06 band edges of the host in our DFT code (80 atoms): 66 s on 16 vCPUs (AMD EPYC).", "HSE06 relaxation of the host's own cell in our DFT code (80 atoms): 94 s on 8 vCPUs (AMD EPYC).", "HSE06 band edges of the host in our DFT code (80 atoms): 434 s on 8 vCPUs (Intel Xeon).", "DD-RSH-CAM single point, with a search for lower states, in our DFT code, 2 runs (80 atoms): 325 to 521 s each on 8 vCPUs (AMD EPYC).", "DD-RSH-CAM relaxation, with a search for lower states, in our DFT code, 14 runs (80 atoms): 237 to 3,261 s each on 8 vCPUs (AMD EPYC, Intel Xeon).", "DD-RSH-CAM band edges of the host in our DFT code (80 atoms): 80 s on 16 vCPUs (AMD EPYC).", "DD-RSH-CAM relaxation of the host's own cell in our DFT code (80 atoms): 570 s on 8 vCPUs (Intel Xeon).", "DD-RSH-CAM band edges of the host in our DFT code (80 atoms): 540 s on 8 vCPUs (Intel Xeon).", "HSE06 single point of a reference in our DFT code, 2 runs (1 to 2 atoms): 21 to 32 s each on 8 vCPUs (AMD EPYC).", "r²SCAN single point, with a search for lower states, in our DFT code, 7 runs (80 atoms): 51 to 113 s each on 8 vCPUs (AMD EPYC, Intel Xeon).", "r²SCAN single point of a reference in our DFT code, 2 runs (1 to 2 atoms): 3 to 11 s each on 8 vCPUs (AMD EPYC, Intel Xeon).", "G₀W₀ of the host in our DFT code (80 atoms): 156 s on 16 vCPUs (Intel Xeon).", "G₀W₀ of a doped supercell in our DFT code, 2 runs (80 atoms): 45 to 49 s each on 16 vCPUs (AMD EPYC)."]}